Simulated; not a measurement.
{"title": "AsH₃(g) → AsH₂* + H*, at two bonded surface atoms (bare Ge and bare Ge) on otherwise H-covered Ge(110)", "sort": "dissociative adsorption", "process": "epitaxy on Ge from the vapour, or its doping, pretreatment or contamination", "equation": "AsH₃(g) → AsH₂* + H*", "surface": "H-covered Ge(110): unreconstructed. Each dangling bond bears H, except at the reacting site. The site is two bonded surface atoms (Ge and Ge), which are bare. What it costs to uncover a site isn't counted. In the equation, * marks a group on the surface.", "molecules": ["arsine"], "series": [{"series": "dissociative adsorption, as the crystal changes (reaction: AsH₃(g) → AsH₂* + H*; face: (110); cover of the other sites: H; site: two bonded surface atoms)", "what_changes": "the crystal", "here": "Ge, at two bonded surface atoms (bare Ge and bare Ge)"}, {"series": "dissociative adsorption, as the reaction changes (crystal: Ge; face: (110); cover of the other sites: H; at two bonded surface atoms (bare Ge and bare Ge))", "what_changes": "the reaction", "here": "AsH₃(g) → AsH₂* + H*"}, {"series": "dissociative adsorption, as the face changes (reaction: AsH₃(g) → AsH₂* + H*; crystal: Ge; cover of the other sites: H)", "what_changes": "the face", "here": "(110), at two bonded surface atoms (bare Ge and bare Ge)"}], "method": {"slab": "The slab has 5 atomic layers, and was built at the bulk's r²SCAN+rVV10 lattice constants. Its lowest layer is held, as is the underside's ending of H. The top's reconstruction and cover were chosen, and weren't tested against others. For this record DFT relaxed all but the 24 held atoms of the slab's 82 (Ge₆₀H₂₂), in a periodic cell of 12.00 by 11.31 Å at 90° (1.36 nm²) that is 27.5 Å high.", "dft": "Plane-wave PAW DFT in our DFT code, with a cutoff of 510 eV (around which the plane waves fade out), a 2×2 mesh of k-points shifted from Γ by 0.5 and 0.5 of a step, Gaussian smearing of 0.02 eV and a dipole correction. Each gas is one molecule in a box, at the same cutoff. Structures were converged on r²SCAN+rVV10's own forces, to 0.03 eV/Å unless a doubt says otherwise, by our optimiser, in which a learned potential only chooses the next point. Each energy is then a single point with a search for lower electronic states, magnetic ones included. The values in HSE06-D3(BJ), rev-vdW-DF2 and RPBE are such single points on r²SCAN+rVV10's structures, and not those methods' own minima or saddles. RPBE has no dispersion term, so can put a state that dispersion binds, as it does a large adsorbed molecule, far too high.", "search": "Paths were searched with the potential PET-MAD (PET-MAD-S 1.6, learned from r²SCAN without spin), with D3(BJ) added. From 2 choices of reacting atoms it relaxed 112 poses with the bonds half made, tried to climb from 16 of them to saddles, and drove the bonds from 10 other starts, and found 23 paths, repeats included. 6 of the lowest paths were then tried in DFT. The record gives one that runs downhill from the gas if there is one, and otherwise the lowest, preferring those without side reactions. Each saddle has a negative curvature in DFT, and was followed down on both sides. A lower path, or another reaction altogether, may exist. Any barrier between the gas and the path's start wasn't searched for in DFT.", "clusters": "A value “on a cluster” is the slab's in HSE06-D3(BJ), plus the named method's less HSE06-D3(BJ)'s on H15AsGe6, which is cut from each structure around the reacting atoms, with H on its 10 cut bonds. A gas is its own cluster. Those runs are our DFT code's, all-electron and scalar-relativistic, with the functionals in x2c-TZVPPall with added diffuse functions, and with no counterpoise correction. CCSD(T) is on restricted Hartree–Fock orbitals, with a frozen core and frozen natural orbitals, in x2c-TZVPPall, and MP2 adds the step to x2c-QZVPPall with diffuse functions, without extrapolating. Whatever the cluster leaves out, such as most of a molecule's binding by dispersion, stays the hybrid's. As a test of the cut, the change from r²SCAN+rVV10 to HSE06-D3(BJ) in the barrier differs by 0.03 eV between cluster and slab, or 5% of that value.", "zero_point_terms": "They are harmonic, from the vibrations of 12 atoms at and around the reacting bonds, with all the others held. Each is for r²SCAN+rVV10's own states, and needn't suit a method whose value is between others.", "warnings": "The optimiser's points go through the program's interface for dynamics, which can warn of a trajectory's energy whenever the search jumps to an unrelated structure. A real change of electronic state at a given structure shows against its single point, and is then listed as a doubt."}, "known_errors": ["This sort of step missed our check against measurements. Against 3 measured activation energies of hydrides' and HCl's sticking on Si(001) and Ge(001), with zero-point terms added and the lowest of our mechanisms for each, r²SCAN+rVV10 was off by 0.33 eV on average (98% of their mean size), and too low in each. On the same structures the error was 0.26 eV (77%) in HSE06-D3(BJ), 0.21 eV (62%) in rev-vdW-DF2, 0.19 eV (57%) in RPBE. An apparent activation energy of sticking is only a rough measure of the saddle's energy from the gas.", "In 94 random steps of this kind, a second search with two to four times the tries found a path more than 0.1 eV lower, or one with no barrier, in 6, where barriers averaged 1.0 eV. Six slower ones hadn't ended, and neither search can find a mechanism that wasn't among its routes.", "On our structures, mostly of non-metals, VASP's single points repeated 133 of r²SCAN+rVV10's barriers to 0.008 eV on average (1% of their mean size), and 159 reaction energies to 0.012 eV (1%). A finer k-mesh moved such values by under 0.01 eV on average (under 1%), and by 0.17 eV at most.", "Energies are electronic ones, extrapolated to no smearing, with no zero-point, thermal or entropy terms and no spin–orbit coupling. They hold for this slab and coverage, and the slab's size wasn't varied for this case."], "reacting_bonds": {"site_and_mechanism": "AsH₂ goes to a surface Ge atom and H to the other", "bonds_to_form": ["As83–Ge8", "H84–Ge4"], "bonds_to_break": ["As83–H84"]}, "outcome": "One saddle was found on the path.", "values": [{"quantity": "barrier", "definition": "The energy of the saddle less that of the path's start.", "eV": {"r²SCAN+rVV10": 0.66, "CCSD(T) on a cluster": 0.85, "HSE06-D3(BJ)": 0.75, "rev-vdW-DF2": 0.7, "RPBE": 0.69, "ωB97M-V on a cluster": 0.99}, "agreement": "The slab's 3 methods with dispersion span 0.09 eV, or 14% of r²SCAN+rVV10's value.", "zero_point_term_to_add_eV": {"r²SCAN+rVV10": -0.1}}, {"quantity": "saddle's energy from the gas", "definition": "The energy of the saddle less that of the reactants apart. It's negative where the saddle lies below the gas's level.", "eV": {"r²SCAN+rVV10": 0.0, "CCSD(T) on a cluster": 0.12, "HSE06-D3(BJ)": -0.1, "rev-vdW-DF2": 0.23, "RPBE": 0.71, "ωB97M-V on a cluster": 0.24}, "agreement": "The slab's 3 methods with dispersion disagree on the sign, and span 0.33 eV.", "zero_point_term_to_add_eV": {"r²SCAN+rVV10": -0.04}}, {"quantity": "reverse barrier", "definition": "The energy of the saddle less that of the path's end.", "eV": {"r²SCAN+rVV10": 1.82, "CCSD(T) on a cluster": 2.07, "HSE06-D3(BJ)": 1.87, "rev-vdW-DF2": 1.63, "RPBE": 1.64, "ωB97M-V on a cluster": 2.17}, "agreement": "The slab's 3 methods with dispersion span 0.24 eV, or 13% of r²SCAN+rVV10's value.", "zero_point_term_to_add_eV": {"r²SCAN+rVV10": -0.09}}, {"quantity": "adsorption energy", "definition": "The energy of the path's start less that of the reactants apart. It's negative where the gas binds. In that state Ge8–As83 formed already, though none of the step's bonds has parted. Only places near the reacting sites were searched.", "eV": {"r²SCAN+rVV10": -0.66, "CCSD(T) on a cluster": -0.73, "HSE06-D3(BJ)": -0.84, "rev-vdW-DF2": -0.48, "RPBE": 0.02, "ωB97M-V on a cluster": -0.75}, "agreement": "The slab's 3 methods with dispersion agree on the sign, and span 0.36 eV, or 55% of r²SCAN+rVV10's value.", "zero_point_term_to_add_eV": {"r²SCAN+rVV10": 0.06}}, {"quantity": "reaction energy", "definition": "The energy of the path's end less that of the reactants apart. It's negative where the step releases energy. The product is the minimum in which this path ends, and may not be the lowest.", "eV": {"r²SCAN+rVV10": -1.83, "CCSD(T) on a cluster": -1.95, "HSE06-D3(BJ)": -1.97, "rev-vdW-DF2": -1.4, "RPBE": -0.93, "ωB97M-V on a cluster": -1.93}, "agreement": "The slab's 3 methods with dispersion agree on the sign, and span 0.57 eV, or 31% of r²SCAN+rVV10's value. RPBE, without dispersion, has the same sign as r²SCAN+rVV10.", "zero_point_term_to_add_eV": {"r²SCAN+rVV10": 0.05}}, {"quantity": "reaction energy to the lowest product found", "definition": "The same equation's energy, to the lowest product of a separate search over sites and conformers, which a learned potential proposed and DFT relaxed. No path to that product was calculated. This case's series take this value. Its route or site, before it relaxed: AsH₂ goes to a surface Ge atom and H to the other. In it Ge4 is bonded to Ge7, Ge8, Ge16 and As83; Ge8 is bonded to H84, Ge5, Ge20 and Ge4; As83 is bonded to H85, H86 and Ge4; H84 is bonded to Ge8.", "eV": {"r²SCAN+rVV10": -1.88, "HSE06-D3(BJ)": -2.02, "rev-vdW-DF2": -1.47, "RPBE": -1.01}, "agreement": "The slab's 3 methods with dispersion agree on the sign, and span 0.55 eV, or 29% of r²SCAN+rVV10's value. RPBE, without dispersion, has the same sign as r²SCAN+rVV10."}], "rate_constants": {"about": "log₁₀ of rates in s⁻¹ over one saddle at one site, by harmonic transition-state theory. Each takes its method's energies, and r²SCAN+rVV10's quantum vibrations of the atoms that the zero-point terms cover, with those under 50 cm⁻¹ raised to that. The spread is that of the methods with dispersion. It isn't the whole error, since tunnelling, other paths, anharmonic motion and the other atoms' entropy are left out. None is given where a barrier is too low for the theory, or from a molecule that the method binds by under 3kT. They haven't been checked against measurements, and aren't rates of growth or etching.", "tables": [{"of": "From the gas over the saddle. It's for a free site and an ideal gas at 1 Torr, and holds while adsorbed molecules mostly desorb again. None is given where they would mostly fill the site.", "rates": [{"celsius": 300, "log10_per_second": {"r²SCAN+rVV10": 2.2, "CCSD(T) on a cluster": 1.2, "HSE06-D3(BJ)": 3.1, "rev-vdW-DF2": 0.2, "RPBE": -4.0, "ωB97M-V on a cluster": 0.1}, "spread_in_decades": 3.0}, {"celsius": 400, "log10_per_second": {"r²SCAN+rVV10": 2.3, "CCSD(T) on a cluster": 1.4, "HSE06-D3(BJ)": 3.0, "rev-vdW-DF2": 0.6, "RPBE": -3.0, "ωB97M-V on a cluster": 0.5}, "spread_in_decades": 2.5}, {"celsius": 500, "log10_per_second": {"r²SCAN+rVV10": 2.3, "CCSD(T) on a cluster": 1.5, "HSE06-D3(BJ)": 2.9, "rev-vdW-DF2": 0.8, "RPBE": -2.3, "ωB97M-V on a cluster": 0.8}, "spread_in_decades": 2.1}]}, {"of": "From the path's start over the saddle. The molecule can desorb instead, so this doesn't rank gases by how readily they react.", "rates": [{"celsius": 300, "log10_per_second": {"r²SCAN+rVV10": 7.5, "CCSD(T) on a cluster": 5.8, "HSE06-D3(BJ)": 6.7, "rev-vdW-DF2": 7.1, "RPBE": null, "ωB97M-V on a cluster": 4.6}, "spread_in_decades": 2.9}, {"celsius": 400, "log10_per_second": {"r²SCAN+rVV10": 8.3, "CCSD(T) on a cluster": 6.9, "HSE06-D3(BJ)": 7.6, "rev-vdW-DF2": 7.9, "RPBE": null, "ωB97M-V on a cluster": 5.8}, "spread_in_decades": 2.5}, {"celsius": 500, "log10_per_second": {"r²SCAN+rVV10": 8.8, "CCSD(T) on a cluster": 7.6, "HSE06-D3(BJ)": 8.2, "rev-vdW-DF2": 8.5, "RPBE": null, "ωB97M-V on a cluster": 6.6}, "spread_in_decades": 2.2}]}, {"of": "Backwards from the path's end over the saddle.", "rates": [{"celsius": 300, "log10_per_second": {"r²SCAN+rVV10": -2.2, "CCSD(T) on a cluster": -4.4, "HSE06-D3(BJ)": -2.7, "rev-vdW-DF2": -0.6, "RPBE": -0.6, "ωB97M-V on a cluster": -5.3}, "spread_in_decades": 4.7}, {"celsius": 400, "log10_per_second": {"r²SCAN+rVV10": 0.1, "CCSD(T) on a cluster": -1.8, "HSE06-D3(BJ)": -0.3, "rev-vdW-DF2": 1.5, "RPBE": 1.4, "ωB97M-V on a cluster": -2.5}, "spread_in_decades": 4.0}, {"celsius": 500, "log10_per_second": {"r²SCAN+rVV10": 1.8, "CCSD(T) on a cluster": 0.2, "HSE06-D3(BJ)": 1.5, "rev-vdW-DF2": 3.0, "RPBE": 3.0, "ωB97M-V on a cluster": -0.5}, "spread_in_decades": 3.5}]}]}, "states": {"about": "All of these are r²SCAN+rVV10's, unless a key names another method. An atom's number is its place in the cell, and a bonded neighbour is any atom within about 1.3 times the sum of the covalent radii, which at a saddle can be a mere contact. Energies count from the surface before the step, with any arriving gas far away. An imaginary wavenumber is from DFT's curvature along a direction that the optimiser's model gave, so its size is a lower limit. Stiff vibrations are the harmonic ones above 1300 cm⁻¹, of the atoms around the reacting bonds alone. Bader's charges are left out where their basins were doubtful, and on a slab with covalent bonds between like atoms, where their signs can mislead. Löwdin's are on another scale, and are too positive by the electrons that their orbitals miss, as their mean shows. A slab's gap and edges are those of the whole thin slab at its k-points, surface states and underside included, so they aren't the material's own. Those points omit Γ, so they can overstate even the slab's gap, and serve only to compare states. Where a molecule has no bound empty level, its LUMO is a state of its box. The dipole is the whole cell's, and is positive where its positive end is on top.", "in_order": [{"state": "the surface before the step", "is": "a minimum", "stiff_vibrations_per_cm": [2015, 2043], "bonded_neighbours_Å": {"Ge4": "Ge8 2.43, Ge7 2.43, Ge16 2.43", "Ge8": "Ge4 2.43, Ge5 2.50, Ge20 2.57"}, "loewdin_charges_e": {"Ge4": 0.18, "Ge8": -0.08, "mean of all atoms": 0.03}, "gap_eV": {"r²SCAN+rVV10": 0.98, "HSE06-D3(BJ)": 1.33}, "band_edges_from_the_vacuum_eV": {"r²SCAN+rVV10": {"highest_filled": -5.0, "lowest_empty": -4.02}, "HSE06-D3(BJ)": {"highest_filled": -5.14, "lowest_empty": -3.81}}, "dipole_e_Å": -0.06}, {"state": "the arriving gas", "is": "a molecule of AsH₃", "lengths_Å": {"As83–H84": 1.52}, "stiff_vibrations_per_cm": [2189, 2204, 2204], "bonded_neighbours_Å": {"As83": "H86 1.52, H85 1.52, H84 1.52", "H84": "As83 1.52"}, "loewdin_charges_e": {"As83": 0.09, "H84": 0.03, "mean of all atoms": 0.04}, "homo_lumo_gap_eV": {"r²SCAN+rVV10": 6.79, "HSE06-D3(BJ)": 6.85}}, {"state": "the path's start", "is": "a minimum", "energy_eV": -0.66, "lengths_Å": {"As83–Ge8": 2.57, "H84–Ge4": 3.7, "As83–H84": 1.5}, "stiff_vibrations_per_cm": [1987, 2018, 2220, 2251, 2256], "bonded_neighbours_Å": {"Ge4": "Ge8 2.49, Ge7 2.50, Ge16 2.51", "Ge8": "Ge20 2.46, Ge5 2.46, Ge4 2.49, As83 2.57", "As83": "H86 1.50, H85 1.50, H84 1.50, Ge8 2.57", "H84": "As83 1.50"}, "loewdin_charges_e": {"Ge4": -0.15, "Ge8": 0.09, "As83": 0.39, "H84": 0.06, "mean of all atoms": 0.03}, "gap_eV": {"r²SCAN+rVV10": 1.84, "HSE06-D3(BJ)": 2.2}, "dipole_e_Å": 0.38}, {"state": "the saddle", "is": "a saddle", "energy_eV": 0.0, "lengths_Å": {"As83–Ge8": 2.47, "H84–Ge4": 1.98, "As83–H84": 1.73}, "angles_deg": {"H84–As83–Ge8": 80, "As83–H84–Ge4": 118}, "imaginary_wavenumber_per_cm": 858, "stiff_vibrations_per_cm": [2002, 2024, 2109, 2241], "bonded_neighbours_Å": {"Ge4": "Ge7 2.47, Ge8 2.48, Ge16 2.48", "Ge8": "Ge20 2.42, Ge5 2.44, Ge4 2.48, As83 2.47", "As83": "H86 1.50, H85 1.52, H84 1.73, Ge8 2.47", "H84": "As83 1.73"}, "loewdin_charges_e": {"Ge4": -0.14, "Ge8": 0.05, "As83": 0.25, "H84": 0.06, "mean of all atoms": 0.03}, "gap_eV": {"r²SCAN+rVV10": 1.91, "HSE06-D3(BJ)": 2.29}, "dipole_e_Å": 0.23}, {"state": "the path's end", "is": "a minimum", "energy_eV": -1.83, "lengths_Å": {"As83–Ge8": 2.45, "H84–Ge4": 1.54, "As83–H84": 3.98}, "stiff_vibrations_per_cm": [2034, 2037, 2039, 2176, 2200], "bonded_neighbours_Å": {"Ge4": "H84 1.54, Ge16 2.43, Ge8 2.43, Ge7 2.44", "Ge8": "Ge4 2.43, Ge5 2.44, Ge20 2.45, As83 2.45", "As83": "H85 1.51, H86 1.52, Ge8 2.45", "H84": "Ge4 1.54"}, "loewdin_charges_e": {"Ge4": 0.08, "Ge8": 0.07, "As83": 0.04, "H84": -0.03, "mean of all atoms": 0.03}, "gap_eV": {"r²SCAN+rVV10": 2.1, "HSE06-D3(BJ)": 2.46}, "dipole_e_Å": -0.03}]}, "structures": {"about": "Positions in Å of the reacting groups and the atoms that hold them, with the vacuum along +z. The slab is periodic in its plane, so two bonded atoms may be printed a cell apart. The minima and saddles are r²SCAN+rVV10's.", "the path's start": "Ge4 1.95 3.93 15.62; Ge5 6.01 4.23 15.14; Ge7 0.11 5.57 15.21; Ge8 3.85 5.39 14.97; Ge16 2.00 2.90 13.33; Ge20 3.99 7.10 13.20; As83 4.18 6.69 17.17; H84 3.49 5.97 18.30; H85 5.57 6.77 17.74; H86 3.71 8.09 17.43", "the saddle": "Ge4 2.00 4.04 15.45; Ge5 6.01 4.24 15.15; Ge7 0.09 5.59 15.19; Ge8 3.93 5.51 14.96; Ge16 1.98 2.82 13.29; Ge20 4.01 7.15 13.19; As83 3.58 6.07 17.34; H84 2.67 4.60 17.24; H85 4.66 6.52 18.31; H86 2.60 7.19 17.52", "the path's end": "Ge4 1.99 4.23 15.18; Ge5 6.00 4.24 15.18; Ge7 0.00 5.63 15.19; Ge8 3.99 5.62 15.23; Ge16 2.00 2.81 13.20; Ge20 4.00 7.08 13.27; As83 3.96 6.62 17.47; H84 1.98 3.33 16.43; H85 4.28 8.02 16.99; H86 2.47 6.89 17.39"}, "run_times": ["relaxations with the learned potential PET-MAD and D3(BJ) (82 atoms): 18 s on 8 vCPUs (Intel Xeon).", "search for the step's paths with the learned potential PET-MAD and D3(BJ) (86 atoms): 1,030 s on 16 vCPUs (AMD EPYC).", "r²SCAN+rVV10 relaxation in our DFT code, with the learned potential PET-MAD choosing the steps, 7 runs (82 to 86 atoms): 71 to 596 s each on 16 vCPUs (AMD EPYC, Intel Xeon).", "r²SCAN+rVV10 single point in our DFT code, with a search for lower electronic states, 10 runs (82 to 86 atoms): 152 to 283 s each on 16 vCPUs (AMD EPYC, AMD EPYC 9755, Intel Xeon).", "r²SCAN+rVV10 relaxation of a molecule in our DFT code, with the learned potential PET-MAD choosing the steps (4 atoms): 14 s on 8 vCPUs (AMD EPYC).", "r²SCAN+rVV10 single point of a molecule in our DFT code, with a search for lower electronic states (4 atoms): 15 s on 8 vCPUs (AMD EPYC).", "r²SCAN+rVV10 search for saddles and their ends in our DFT code, with the learned potential PET-MAD choosing the steps (86 atoms): 2,815 s on 16 vCPUs (AMD EPYC).", "search for the lowest product with the learned potential PET-MAD and D3(BJ) (86 atoms): 194 s on 16 vCPUs (AMD EPYC).", "rev-vdW-DF2 single point in our DFT code, with a search for lower electronic states, 2 runs (82 to 86 atoms): 91 to 182 s each on 16 vCPUs (AMD EPYC).", "RPBE single point in our DFT code, with a search for lower electronic states, 2 runs (82 to 86 atoms): 70 to 160 s each on 16 vCPUs (AMD EPYC, Intel Xeon).", "HSE06-D3(BJ) single point in our DFT code, with a search for lower electronic states (86 atoms): 30 s on one H100.", "ωB97M-V single point in our DFT code, with a search for lower electronic states (86 atoms): 72 s on one H100.", "rev-vdW-DF2 single point of a molecule in our DFT code, with a search for lower electronic states (4 atoms): 11 s on 8 vCPUs (AMD EPYC).", "RPBE single point of a molecule in our DFT code, with a search for lower electronic states (4 atoms): 7 s on 8 vCPUs (AMD EPYC).", "HSE06-D3(BJ) single point of a molecule in our DFT code, with a search for lower electronic states (4 atoms): 12 s on 8 vCPUs (AMD EPYC).", "HSE06-D3(BJ) single point in our DFT code, with a search for lower electronic states (82 atoms): 23 s on one H200.", "rev-vdW-DF2 single points on 3 structures in our DFT code, with a search for lower electronic states (86 atoms): 368 s on 16 vCPUs (Intel Xeon).", "RPBE single points on 3 structures in our DFT code, with a search for lower electronic states (86 atoms): 312 s on 16 vCPUs (AMD EPYC).", "HSE06-D3(BJ) single points on 3 structures in our DFT code, with a search for lower electronic states (86 atoms): 69 s on one H200.", "r²SCAN+rVV10 force constants by finite differences in our DFT code, 4 runs (82 to 86 atoms): 927 to 1,413 s each on 16 vCPUs (AMD EPYC).", "r²SCAN+rVV10 force constants by finite differences in our DFT code (4 atoms): 38 s on 8 vCPUs (AMD EPYC).", "single points of a molecule or a capped cluster in HSE06-D3(BJ), ωB97M-V, r²SCAN+rVV10, in a triple-zeta basis, in our DFT code, 5 runs (4 to 22 atoms): 3 to 48 s each on 8 vCPUs (AMD EPYC, Intel Xeon).", "CCSD(T) of a molecule or a capped cluster in a triple-zeta basis, with MP2 in a quadruple-zeta one, in our DFT code, 4 runs (18 to 22 atoms): 76 to 144 s each on 32 vCPUs (AMD EPYC).", "CCSD(T) of a molecule or a capped cluster in a triple-zeta basis, with MP2 in a quadruple-zeta one, in our DFT code (4 atoms): 5 s on 8 vCPUs (AMD EPYC)."]}